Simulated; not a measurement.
{"formula": "SrCrO4", "space_group": "P2_1/c", "property": "vacancy", "of": {"defect": "Cr vacancy", "charge": 0}, "method": {"name": "r²SCAN supercell, relaxed in a fixed cell", "program": "dft", "known_error": "In 25 pure metals the vacancy's energy was 0.3 eV from the measured one on average and up to 1.1 eV off, and five vacancies other than O's in compounds with a gap were 0.2 to 1.1 eV too low; no alloy or metallic compound was checked, and of magnetic compounds only two oxides, whose O vacancies were 0.3 and 0.9 eV too high."}, "notes": ["It is in a supercell of 72 atoms that repeats every 10.0 Å.", "In the compound the chemical potential of Cr is at most its element's, and wherever it is lower, the vacancy costs less by as much.", "Only the neutral defect was calculated, though in a crystal with a gap a charged one may cost less.", "The remaining notes are on the crystal's structure and ground state.", "In a chromate or an alkali metal's vanadate, the gap in r²SCAN can be too wide, as four were by 15 to 23% in our tests."], "caution": "Some of these results are doubtful; see the notes after them.", "structure": {"cell": {"a": 6.734, "b": 7.392, "c": 8.595, "beta": 126.57}, "sites": [["Sr", "4e", 0.1709, 0.1578, 0.2731], ["Cr", "4e", 0.3119, 0.6652, 0.1971], ["O", "4e", 0.1199, 0.6618, 0.6197], ["O", "4e", 0.2003, 0.5046, 0.2568], ["O", "4e", 0.33, 0.6019, 0.0238], ["O", "4e", 0.4071, 0.2202, 0.1217]], "relaxed_in": "r²SCAN", "starting_structure": "a measured one from the Crystallography Open Database"}, "values": {"formation_energy_with_its_atom_put_in_its_element_eV": 10.46, "element_as": "antiferromagnetic bcc Cr (space group Im-3m)", "change_of_net_moment_muB": 0.0}, "ground_state": {"method": "r²SCAN", "program": "dft", "energy_above_hull_meV_per_atom": 0, "magnetic_order": "none"}, "notes_on_the_results": {"notes": ["With no atom moved, it would take 20.76 eV in a run without spin, and perhaps far less with spin.", "Relaxing moves the nearest atoms: 4 O by between 0.54 Å inwards and 0.04 Å outwards. That counts only the distance from the site, and the whole move is up to 2.23 Å. The distances that shorten by 0.4 Å or more, to under 3.6 Å, are 2 O–O from 2.69 to 1.33 Å, 1 O–Sr from 5.04 to 2.72 Å, 1 O–Sr from 3.28 to 2.87 Å, 1 O–O from 2.60 to 1.97 Å, 1 Cr–O from 4.69 to 3.11 Å, 1 O–O from 4.62 to 2.93 Å and 6 more, which may include new bonds.", "The crystal's gap in r²SCAN is 3.12 eV, and the vacancy leaves 2.0 electrons in it, about 1.3 eV above the valence band, and 2.0 electrons in it, about 1.9 eV above the valence band, and 2.0 electrons in it, about 2.7 eV above the valence band.", "A learned potential (PET-OMat) gave DFT its first guess. It also pushed the atoms around this vacancy to look for other minima, and the lowest that it reached in that way led DFT to the form that counts. Such a search can miss a still lower one. From the undistorted crystal, DFT reached the same energy. Eight further starting structures for DFT had a new bond between two of the vacancy's anions, or one anion moved into the empty site. Those gave no clearly lower form. Also relaxed: the same site from a starting structure with an anion in the empty site, 0.64 eV higher (its largest move is O's 1.74 Å, its shortest new contact is O–O at 1.42 Å and its highest filled level lies about 1.0 eV above the valence band); the same site from a starting structure with an anion in the empty site, 0.73 eV higher (its largest move is O's 1.69 Å, its shortest new contact is O–O at 1.40 Å and its highest filled level lies about 1.0 eV above the valence band); the same site from a starting structure with an anion in the empty site, 0.76 eV higher (its largest move is O's 1.69 Å, its shortest new contact is O–O at 1.40 Å and its highest filled level lies about 1.1 eV above the valence band); the same site from a starting structure with an anion in the empty site, 0.98 eV higher."]}, "run_times": {"this_property": ["The learned potential PET-OMat, relaxations of a supercell with a vacancy (71 atoms, 1 defect position): 2.4 min on 16 vCPUs (AMD EPYC).", "r²SCAN relaxation in a fixed cell, 11 runs (8 k-points): from 29 s (72 atoms, 5 steps) to 1.8 min (71 atoms, 16 steps) on 16 vCPUs, summing to 13 min.", "r²SCAN single point, 22 runs (71 atoms): from 28 s (8 k-points) to 89 s (8 k-points, spin-polarised) on 16 vCPUs (AMD EPYC), summing to 17 min.", "r²SCAN single point, 2 runs (24 atoms): 12 s (24 k-points) and 24 s (54 k-points) on 4 vCPUs (AMD EPYC).", "Together these used 8.5 vCPU-hours.", "Its runs, timed or not, include those on the perfect crystal, but not any shared ones behind its element's energy."]}}